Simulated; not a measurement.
{"formula": "TlAg2YBr6", "space_group": "R3", "property": "effective masses", "method": {"name": "r²SCAN+rVV10 without spin–orbit coupling or phonons, as the bare bands' conductivity masses, averaged over each edge's carriers at 300 K", "program": "The DFT code and BoltzTraP2 26.3.1", "known_error": "In our tests against HSE06 with spin–orbit coupling, r²SCAN's mean masses were 8% off for the electrons of 12 semiconductors and 13% off for the holes of nine, which were mostly too light."}, "notes": ["A carrier's mass is the harmonic mean over directions.", "The distance to the next band is the least at one k-point, among the states within 0.1 eV of the edge.", "Spin–orbit coupling on its heavy atoms can change the masses markedly.", "Coordinates of k are in the reciprocal axes of the conventional cell.", "The remaining notes are on the crystal's structure and ground state.", "r²SCAN+rVV10 puts Cu's and Ag's filled d levels too high, so such a compound's gap is typically 1 to 2 eV too narrow, and can close."], "structure": {"cell": {"a": 7.269, "c": 20.093}, "sites": [["Tl", "3a", 0, 0, 0], ["Ag", "3a", 0, 0, 0.1838], ["Ag", "3a", 0, 0, 0.7048], ["Y", "3a", 0, 0, 0.5207], ["Br", "9b", 0.0001, 0.3429, 0.114], ["Br", "9b", 0.0748, 0.7377, 0.2746]], "relaxed_in": "r²SCAN+rVV10", "starting_structure": "a calculated one from the Alexandria database"}, "values": {"electron_mass_mₑ": 0.6, "electron_masses_by_direction_mₑ": {"in the ab plane": 0.62, "along c": 0.57}, "electron_density_of_states_mass_mₑ": 0.59, "effective_density_of_conduction_states_at_300_K_per_cm3": 1.1e+19, "conduction_bottom_at": "Γ", "distance_to_the_next_conduction_band_eV": 0.68, "hole_mass_mₑ": 1.2, "hole_masses_by_direction_mₑ": {"in the ab plane": 1.4, "along c": 0.88}, "hole_density_of_states_mass_mₑ": 4.0, "effective_density_of_valence_states_at_300_K_per_cm3": 2e+20, "valence_top_at": "zone-boundary point k = (0, 0.5, 1)", "distance_to_the_next_valence_band_eV": 0.0}, "ground_state": {"method": "r²SCAN+rVV10", "program": "dft", "energy_above_hull_meV_per_atom": 46, "magnetic_order": "none"}, "run_times": {"this_property": ["r²SCAN+rVV10 single point with band energies (10 atoms, 50 k-points, bands at 36 k-points): 34 s on 4 vCPUs (Intel Xeon).", "r²SCAN+rVV10 single point with band energies, 5 runs (10 atoms, 50 k-points): from 12 s (bands at 40 k-points) to 21 s (bands at 320 k-points) on 16 vCPUs, summing to 77 s.", "BoltzTraP2, band interpolation and Boltzmann transport (10 atoms, 3 bands, 573 irreducible k-points): 15 s on 4 vCPUs (AMD EPYC).", "Together these used 24 vCPU-minutes."]}}